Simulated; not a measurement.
{"formula": "Ni6ZnIn", "space_group": "P4/mmm", "property": "magnetic ground state among collinear orders", "method": {"name": "r²SCAN", "program": "dft", "known_error": "On metals of V to Ni other than oxides and halides in our tests, it told rightly whether a magnet has a net moment or is an antiferromagnet in 82 of 96, made strong magnets' net moments 14% too large on average, and gave moments to 13 of 22 that have no magnetic order. Its competing phases and elements may have used any of our builds. Put on one zero, their energies agreed within 0.13 meV per atom in nine of ten, but about one magnetic run in fifty ended in another state."}, "notes": ["The moments are spins alone, and a site's is that within a sphere whose radius is about 0.4 of its atom's shortest bond.", "A label such as Ni1 counts that element's sites, in the structure's order.", "Moments that are too large can reverse the polarisation's sign, as they do in iron.", "In our tests r²SCAN made most magnetic metals' net moments too large, a few by over half. A weak moment can be several times too large, and even a large one may not be real."], "caution": "Some of these results are doubtful; see the notes after them.", "values": {"magnetic_order": "ferromagnetic", "kind_of_order_is_decided_in_this_method": true, "net_moment_μB_per_formula_unit": 2.38, "magnetisation_T": 0.29, "site_moments_μB": {"Ni1": 0.45, "Ni2": 0.46}, "spin_polarisation_at_fermi_level_percent": -61, "list_of_orders": [{"order": "parallel spins", "energy_meV_per_magnetic_atom": 0}, {"order": "spins opposed in all of the Ni2–Ni2 pairs at 2.68 Å and none at 3.59 Å (0.3 μB on only 2/3 of the Ni)", "energy_meV_per_magnetic_atom": 37}, {"order": "spins opposed in none of the Ni2–Ni2 pairs at 2.68 Å and all at 3.59 Å (0.2 μB on only 2/3 of the Ni)", "energy_meV_per_magnetic_atom": 39}]}, "structure": {"cell": {"a": 5.142, "c": 3.588}, "sites": [["Ni", "2e", 0, 0.5, 0.5], ["Ni", "4j", 0.2396, 0.2396, 0], ["Zn", "1b", 0, 0, 0.5], ["In", "1d", 0.5, 0.5, 0.5]], "relaxed_in": "r²SCAN", "starting_structure": "a calculated one from the Alexandria database"}, "ground_state": {"method": "r²SCAN", "program": "dft", "energy_above_hull_meV_per_atom": 59}, "notes_on_the_results": {"notes": ["By their coarse meshes of k-points, the list's energies can be several meV off.", "The polarisation is averaged over about 0.1 eV, and is negative since it favours the minority spin.", "No state is clearly lower than this one, of those found from 16 collinear starts. The list's distances and energies, per Ni, are from rougher runs with fewer k-points, on the structure relaxed from parallel spins. An order that turns over less often, as with two layers up and two down, or unevenly, as with one spin in four, lies closer to parallel spins, at +37 meV per Ni in the rougher runs, but isn't counted as the best other state. The list leaves out further states, from +41 up."]}}